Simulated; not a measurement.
{"formula": "Yb2Ti2O7", "space_group": "Fd-3m", "property": "refractive index and optical absorption", "method": {"name": "r²SCAN by independent particles, moved to HSE06's gap, without excitons, local fields, phonons or spin–orbit coupling", "program": "dft", "known_error": "We have no test on compounds of ytterbium, and in our tests on 54 other crystals with direct gaps over 1.2 eV, it missed the refractive index measured below the gap by 3% on average."}, "notes": ["Spin–orbit coupling, which is left out, splits a partly filled f shell, and may change the gap and this spectrum markedly.", "The onsets share the error of HSE06's gap. We have no test on such magnets, and in our tests on 44 magnetic insulators of 3d metals HSE06 missed the measured gap by 0.7 eV on average.", "The remaining notes are on the crystal's structure and ground state.", "r²SCAN binds trivalent Yb too weakly, by about 0.6 eV for each Yb atom beyond its usual error, and divalent YbCl₂ by 0.4, in our tests against measurement. It also puts Yb's filled 4f levels too high, which narrows the gap of a compound of divalent Yb or closes it.", "Beside the open 4f shell of trivalent Ce, Eu or Yb, the gap in r²SCAN usually opens at the 4f levels, and was 4 to 8 times too narrow in our tests on five oxides.", "With spin–orbit coupling a gap in r²SCAN is usually too narrow, so it needn't be nearer the real one than the gap without.", "r²SCAN can choose the wrong magnetic order, or give one to a crystal that really has none."], "caution": "Some of these results are doubtful; see the notes after them.", "values": {"refractive_index_at_long_wavelengths": 2.07, "electronic_permittivity": 4.29, "refractive_index_at_589_nm": 2.11, "abbe_number": 40, "onset_of_direct_absorption_at_1_per_μm_eV": 4.32, "onset_above_band_gap_eV": 0.17, "onset_of_direct_absorption_at_10_per_μm_eV": 4.42, "direct_absorption_at_589_nm_per_μm": 0, "efficiency_of_an_ideal_solar_cell_0.5_μm_thick_by_direct_absorption_percent": 0.0}, "structure": {"origin_choice": 2, "cell": {"a": 10.016}, "sites": [["Yb", "16c", 0, 0, 0], ["Ti", "16d", 0.5, 0.5, 0.5], ["O", "8a", 0.125, 0.125, 0.125], ["O", "48f", 0.4185, 0.125, 0.125]], "relaxed_in": "r²SCAN", "starting_structure": "a measured one from the Crystallography Open Database"}, "ground_state": {"method": "r²SCAN", "program": "dft", "energy_above_hull_meV_per_atom": 0, "magnetic_order": "ferromagnetic", "kind_of_order_is_decided_in_this_method": false}, "notes_on_the_results": {"notes": ["The shift to HSE06's gap, of 3.48 eV, is probably set by d or f levels. It would then be false for the other transitions, and this spectrum far from the real one.", "Every transition is moved up by 3.48 eV, which makes the least direct gap 4.16 eV, as in HSE06. That is also its band gap, to within 0.02 eV.", "The transition across r²SCAN's least direct gap, at Γ, is forbidden or nearly so: its Kane energy 2|p|²/m is under 0.01 eV. The first transition at that point whose mean Kane energy is 1 eV or more lies 2.31 eV higher.", "Up to 11 eV, the mean ε₂, smoothed, has 5 peaks, of which the lowest in energy and the most prominent are 0.61 at 4.5 eV, 1.2 at 5.6 eV, 7.1 at 7.6 eV and 6.7 at 10.6 eV.", "The shift exceeds the gap that it corrects, so the strength of the absorption near the edge is uncertain. Where that absorption is strong, the index is uncertain too, even at long wavelengths. In a magnet one shift for all transitions is crude, and those within an ion's own shell, which colour many such crystals, are missing. r²SCAN misplaces the f levels of Yb, so the transitions from or to them are unreliable.", "The remaining notes are on the crystal's structure and ground state.", "The magnetic order is undecided, since the lowest states are too close to rank with confidence.", "The gap depends on the order: in r²SCAN and on the same k-points, another state, with opposed spins and no net moment, has a gap that is 0.08 eV wider."]}, "run_times": {"this_property": ["HSE06 single point with band energies (22 atoms, 3×3×3 k-mesh, bands at 1 k-point, spin-polarised): 85 s on 16 vCPUs (AMD EPYC).", "r²SCAN single point with independent-particle optics (22 atoms, 6×6×6 k-mesh, 99 empty bands, spin-polarised): 12 min on 4 vCPUs (AMD EPYC).", "r²SCAN single point with independent-particle optics (22 atoms, 6×6×6 k-mesh, 1 k-point for the optics, 68 empty bands, spin-polarised): 57 s on 16 vCPUs (Intel Xeon).", "Together these used 84 vCPU-minutes."]}}